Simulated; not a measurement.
{"formula": "SnP3", "space_group": "R-3m", "property": "Seebeck coefficient against doping and temperature", "of": {"carriers": "electrons"}, "method": {"name": "Boltzmann equation at a constant relaxation time, on r²SCAN's bands with spin–orbit coupling", "program": "The DFT code and BoltzTraP2 26.3.1", "known_error": "In our tests on six undoped semimetals at 300 K, it had the wrong sign in four, and missed the measured coefficients by 9 to 177 μV/K. In later tests with the DFT code on ScAs and WSi₂, whose bands overlap by over 1 eV, it had the right signs, and missed their small coefficients by up to 7 μV/K. Our only test on a doped crystal whose bands overlap by over 0.1 eV in r²SCAN was Cu₃SbSe₄, which is really a semiconductor, and there it missed measured coefficients by up to 340 μV/K."}, "notes": ["Each mass is that of one parabolic band with as many electrons and the same conductivity or Seebeck coefficient. Those are of the electrons alone, and count the undoped crystal's own among them. The Seebeck mass is null where no such band was found.", "The values without an axis are for grains of all orientations side by side.", "While one sign of carrier conducts, the coefficient depends on how the relaxation time changes with energy, and not on its length. The second set of values has scattering in proportion to the density of states, which in doped crystals missed measurements by more, nearly always falling short, and sometimes had the wrong sign. Among undoped semimetals it had the measured sign in CoSi, NbP, NbAs, TaAs and ScAs, but on r²SCAN's bands not in Fe₂VAl.", "Doping only moves the Fermi level in the static crystal's bands, which is crude at 10²¹ per cm³. Phonon drag and polarons are left out, and whether the crystal can be so doped or so heated isn't calculated."], "caution": "Some of these results are doubtful; see the notes after them.", "values": {"net_doping_per_cm3": [1e+18, 1e+19, 1e+20, 1e+21], "seebeck_coefficient_microvolt_per_K": {"300 K": [3, 3, 3, 4], "600 K": [6, 6, 6, 8], "900 K": [9, 9, 9, 11]}, "seebeck_coefficient_with_scattering_by_density_of_states_microvolt_per_K": {"300 K": [7, 7, 7, 9], "600 K": [12, 12, 12, 10], "900 K": [14, 14, 14, 9]}, "seebeck_coefficient_by_axis_microvolt_per_K": {"a": {"300 K": [5, 5, 5, 6], "600 K": [9, 9, 9, 11], "900 K": [12, 12, 13, 14]}, "c": {"300 K": [1, 1, 2, 3], "600 K": [3, 3, 3, 5], "900 K": [5, 5, 5, 7]}}, "conductivity_over_relaxation_time_1e18_per_ohm_m_s": {"300 K": [280, 280, 270, 260], "600 K": [270, 270, 270, 260], "900 K": [270, 270, 270, 260]}, "conductivity_over_relaxation_time_by_axis_1e18_per_ohm_m_s": {"a": {"300 K": [210, 210, 210, 190], "600 K": [210, 210, 210, 190], "900 K": [210, 210, 210, 190]}, "c": {"300 K": [410, 410, 410, 400], "600 K": [410, 410, 410, 400], "900 K": [410, 410, 410, 400]}}, "undoped_seebeck_coefficient_microvolt_per_K": {"300 K": 3, "600 K": 6, "900 K": 9}, "undoped_seebeck_coefficient_with_scattering_by_density_of_states_microvolt_per_K": {"300 K": 7, "600 K": 12, "900 K": 14}, "undoped_seebeck_coefficient_by_axis_microvolt_per_K": {"a": {"300 K": 5, "600 K": 9, "900 K": 12}, "c": {"300 K": 1, "600 K": 3, "900 K": 5}}, "undoped_conductivity_over_relaxation_time_1e18_per_ohm_m_s": {"300 K": 280, "600 K": 270, "900 K": 270}, "undoped_conductivity_over_relaxation_time_by_axis_1e18_per_ohm_m_s": {"a": {"300 K": 210, "600 K": 210, "900 K": 210}, "c": {"300 K": 410, "600 K": 410, "900 K": 410}}, "undoped_carriers_of_each_sign_per_cm3": {"300 K": 2.7e+21, "600 K": 2.7e+21, "900 K": 2.7e+21}, "fermi_level_above_the_conduction_band_bottom_eV": {"300 K": [1.85, 1.85, 1.86, 1.94], "600 K": [1.85, 1.85, 1.85, 1.94], "900 K": [1.84, 1.84, 1.85, 1.94]}, "conductivity_mass_in_electron_masses": {"300 K": [0.47, 0.47, 0.47, 0.5], "600 K": [0.47, 0.47, 0.47, 0.5], "900 K": [0.47, 0.47, 0.47, 0.5]}, "seebeck_mass_in_electron_masses": {"300 K": [null, null, null, null], "600 K": [0.25, 0.25, 0.25, 0.26], "900 K": [0.26, 0.26, 0.26, 0.26]}, "overlap_of_these_bands_eV": 2.5}, "structure": {"cell": {"a": 7.401, "c": 10.769}, "sites": [["Sn", "6c", 0, 0, 0.2456], ["P", "18h", 0.1532, 0.8468, 0.5481]], "relaxed_in": "r²SCAN", "starting_structure": "a measured one from the Crystallography Open Database"}, "ground_state": {"method": "r²SCAN", "program": "dft", "energy_above_hull_meV_per_atom": 4, "magnetic_order": "none"}, "notes_on_the_results": {"notes": ["The undoped crystal's own electrons and holes change the coefficient by 10 μV/K or more up to 10²¹ per cm³ at 300 K, up to 10²¹ at 600 K and up to 10²¹ at 900 K, and the second set's often at heavier doping and lower temperature too. Those values, of which some even have their sign reversed, hang on the overlap, and on giving electrons and holes the same relaxation time. r²SCAN can close a real gap. HSE06 gives these bands no gap.", "The bands have an overlap of 2.50 eV, against an overlap of 2.59 eV without spin–orbit coupling. A narrow gap or an overlap can change much with the method, and these results with it.", "Within 0.3 eV of their bottom, the conduction bands have minima at Γ (one valley).", "BoltzTraP2 interpolated the bands from 736 k-points that symmetry leaves distinct, and misses further points in and around the overlap by about 5 meV.", "If the real crystal has a gap, even HSE06 may leave it too narrow or closed, since the structure was relaxed without one, which can move the bonds that set it.", "The undoped values hang on the overlap, and the coefficient above all on the assumption that electrons and holes have the same relaxation time.", "No doping that was calculated gives the coefficient the carriers' own sign, so they have no power factor."]}, "run_times": {"this_property": ["r²SCAN+SOC single point with band energies, 4 runs (8 atoms, 400 k-points): from 11 s (bands at 35 k-points) to 39 s (bands at 267 k-points) on 16 vCPUs (AMD EPYC), summing to 1.9 min.", "BoltzTraP2, band interpolation and Boltzmann transport (8 atoms, 14 bands, 736 irreducible k-points): 22 s on 4 vCPUs (Intel Xeon).", "BoltzTraP2, band interpolation and search for valleys (8 atoms, 14 bands, 736 irreducible k-points): 16 s on 4 vCPUs (Intel Xeon).", "Together these used 32 vCPU-minutes."]}}